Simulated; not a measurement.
{"material": "amorphous SiO₂/largely crystalline HfO₂ with an oxide layer of 75% Dy and 25% Sc", "family": "dipole layers between amorphous silica and largely crystalline hafnia", "design": {"dopant": "Sc", "codopant": "Dy", "share": 75}, "added_cations_1e14_per_cm2": {"Dy": 5.44, "Sc": 1.81}, "method": "Learned potentials made this structure. NEP89 quenched the two films, and PET-MAD relaxed them, and then, with every mass set to 25 u, melted the middle of the stack at 5000 K, held it at 3200 K for 4.5 ps, cooled it to 1400 K in 9 ps and then to 100 K, and relaxed it. r²SCAN in our DFT code at 500 eV (PAW, Γ point, dipole correction) then relaxed it for up to 12 steps, towards 0.12 eV/Å. Atoms tagged 0 stayed where the potentials put them, and those tagged 2 moved as one body. The undoped stacks' and crystalline oxides' values were calculated beforehand in our DFT code, with the same PAW files. A threshold shift is the vacuum step of a blank, which is the same stack with a layer of HfO₂, less this stack's. The learned potential is poor for open 4f shells, so it melted Y in place of Dy, and only the DFT relaxation tells the two apart. There Dy is trivalent, with its 4f electrons held in the core, so their levels are left out of the gap.", "check_against_measurements": "This method missed its check: for six elements, differences between mean shifts were 0.32 V off, where 0.25 was allowed and predicting no change gives 0.44. That supports a large change's direction, and not its size. The other quantities are unchecked. Measured with Dy alone, in other stacks: about −0.25 V from a 1 nm cap, of which an unknown share reached the interface (Van Elshocht et al., Journal of Vacuum Science and Technology B 27, 209, 2009). Measured with Sc alone, in other stacks: −0.05 V for a whole film of its oxide, with fixed charge taken out (Adachi et al., ECS Transactions 11(4), 157, 2007).", "limits": "There is no silicon channel, gate metal or fixed charge, and the layer was put at the interface by hand. The potentials have no explicit long-range electrostatics. PET-MAD's energies favour large dipoles more than r²SCAN's do, so it probably exaggerates differences between layers. The slab's free faces can set its gap. The melt's height is fixed by an assumed volume for each oxide, which the added thickness mostly repeats.", "note": "This is one small glass. Its step scatters from glass to glass by 0.6 to 1.2 V, depending on the layer, so only the mean of many is a prediction. A state's shares are as our DFT code divides it among the atoms, and another division would give other shares.", "caution": "Some of these results are doubtful; see the notes after them.", "zero_of_the_shifts": "The blank only adds HfO₂ to HfO₂, which should shift nothing, yet its vacuum step lies 0.26 ± 0.05 V from that of the stack with no layer, for an unknown cause. So the zero of these shifts is unsure by about that much, and those from the blank were mostly more negative than the measured ones.", "threshold_shift_of_all_cells_V": {"mean": -0.432, "standard_error": 0.078, "cells": 127, "mean_from_the_stack_with_no_layer": -0.169}, "r2SCAN": {"vacuum_step_hafnia_less_silica_eV": -0.222, "slab_gap_eV": 3.994, "highest_filled_state_shares": {"O": 0.95, "Si": 0.0, "Hf": 0.05, "Sc": 0.0, "Dy": 0.0}, "lowest_empty_state_shares": {"O": 0.63, "Si": 0.07, "Hf": 0.15, "Sc": 0.04, "Dy": 0.11}, "threshold_shift_V": -0.924, "largest_force_left_eV_per_angstrom": 0.083, "dopants": {"Dy": {"effective_coordination_number": 5.22, "oxygen_bond_angstrom": 2.269, "share_of_its_oxygens_on_Si": 0.43, "share_of_its_oxygens_on_Hf": 0.54}, "Sc": {"effective_coordination_number": 3.74, "oxygen_bond_angstrom": 1.998, "share_of_its_oxygens_on_Si": 0.75, "share_of_its_oxygens_on_Hf": 0.12}}, "Si_O_Si_bridges": 43, "oxygens_on_one_Si": 10, "O_O_bonds": 0}, "structure_from_the_learned_potentials": {"cell_angstrom": [10.5, 10.5, 29.0], "elements": "O O O O O O O O O Si O O Si Si O Si Si Si O O O O O O O Si O O O O O Si O O O O O O O O O O Si Si Si O Si O O O Si O O O Si Si O O Si Si Si O Si O Si Si O O Si O Si Si O Hf O O Hf Hf Hf O O Hf Hf O O O O Hf O O O O Hf Hf Hf Hf Hf O O O O Hf Hf O O O Hf O Hf O O O Hf Hf O O Hf O O Hf O Hf O O O Hf Hf O O O O O O Hf O O O O O O O O O O Sc O Dy O O Dy Dy Dy O O Sc O O O O O O O Dy Dy", "tags": "01101110110101000101001000100111001000011100110111111101000100000100111121112212122111121122111111222112222212221121222222121221111122122212111111111111111111111111", "positions_angstrom": [[2.528, 2.356, 7.727], [1.531, 10.077, 9.448], [1.405, 1.54, 12.44], [9.384, 2.866, 5.454], [4.586, 2.428, 13.876], [0.074, 3.854, 11.81], [6.164, 0.604, 12.037], [5.701, 1.542, 8.112], [4.487, 1.978, 10.425], [1.437, 7.263, 9.878], [9.777, 0.232, 5.724], [1.101, 5.885, 10.64], [1.121, 2.605, 8.501], [1.003, 0.716, 13.81], [4.651, 5.591, 5.184], [5.046, 5.304, 8.338], [5.757, 1.38, 6.499], [10.447, 9.607, 9.463], [10.267, 6.33, 7.539], [5.981, 4.487, 14.678], [6.161, 8.542, 7.842], [0.676, 4.146, 8.344], [5.408, 8.87, 13.165], [8.3, 8.687, 6.172], [2.06, 7.514, 8.325], [2.782, 2.344, 6.108], [3.289, 10.21, 11.623], [6.246, 7.569, 5.399], [6.214, 5.723, 7.307], [9.683, 10.42, 10.606], [0.01, 8.046, 9.899], [10.142, 5.321, 11.206], [2.756, 3.814, 5.42], [6.211, 10.37, 6.025], [7.097, 2.279, 10.225], [10.495, 1.789, 7.659], [9.468, 9.701, 8.178], [2.093, 6.323, 6.015], [4.251, 1.66, 5.886], [4.09, 9.292, 9.199], [1.269, 2.298, 10.056], [6.22, 8.735, 10.573], [6.706, 8.83, 6.345], [8.045, 3.649, 6.04], [2.88, 9.53, 10.234], [6.805, 3.165, 12.728], [3.29, 5.213, 6.003], [8.028, 9.326, 12.467], [2.801, 3.496, 11.968], [4.917, 6.688, 9.263], [6.103, 2.898, 14.265], [5.514, 4.046, 9.199], [2.488, 8.031, 10.851], [9.295, 6.058, 12.349], [1.117, 7.121, 7.054], [7.173, 1.891, 11.777], [1.428, 1.684, 5.459], [7.371, 4.934, 5.212], [9.78, 4.975, 8.306], [1.356, 2.913, 11.55], [6.162, 5.963, 5.701], [6.855, 2.518, 6.064], [9.676, 9.382, 6.607], [8.59, 4.231, 7.48], [10.389, 1.69, 6.028], [5.374, 8.276, 9.226], [3.717, 4.89, 7.533], [0.492, 8.458, 6.362], [6.37, 9.429, 12.06], [9.259, 5.184, 9.828], [5.646, 2.449, 9.446], [9.183, 10.442, 12.107], [3.46, 9.054, 23.816], [3.667, 4.436, 18.213], [6.936, 2.696, 20.141], [1.657, 4.88, 14.472], [1.712, 2.654, 23.386], [1.712, 7.903, 23.383], [0.271, 3.83, 15.373], [6.963, 6.614, 23.752], [1.587, 0.258, 17.997], [3.461, 5.239, 22.285], [5.212, 7.902, 23.384], [9.17, 8.123, 18.54], [10.32, 2.846, 17.048], [5.572, 5.576, 17.989], [6.97, 5.392, 20.2], [10.465, 10.489, 22.285], [1.422, 8.083, 17.326], [3.621, 8.118, 15.803], [10.459, 3.804, 23.809], [5.21, 9.369, 21.996], [1.517, 1.448, 19.633], [5.338, 1.35, 19.65], [5.204, 6.773, 19.702], [0.004, 9.418, 17.783], [6.899, 4.036, 18.63], [3.711, 5.336, 19.982], [10.462, 6.615, 23.752], [3.463, 1.364, 23.758], [1.712, 4.118, 21.994], [7.09, 9.295, 18.326], [1.998, 6.709, 15.909], [8.714, 9.373, 21.992], [1.714, 1.392, 21.804], [8.715, 6.644, 21.798], [8.712, 2.652, 23.379], [10.462, 9.056, 23.81], [8.62, 1.488, 19.653], [6.959, 3.802, 23.805], [5.208, 1.39, 21.798], [6.963, 1.363, 23.749], [8.664, 6.588, 19.689], [0.08, 4.274, 18.521], [5.212, 6.641, 21.8], [6.924, 7.88, 19.729], [5.21, 2.653, 23.379], [8.711, 4.121, 21.991], [8.717, 1.393, 21.796], [10.461, 5.238, 22.284], [1.714, 6.64, 21.8], [6.962, 10.486, 22.283], [8.64, 5.107, 18.257], [3.462, 3.805, 23.811], [7.922, 2.5, 17.898], [6.961, 5.238, 22.284], [3.462, 10.487, 22.289], [2.046, 3.322, 18.712], [4.068, 6.546, 13.822], [1.082, 7.603, 14.384], [6.971, 1.876, 15.093], [3.431, 0.712, 20.038], [1.714, 9.367, 21.992], [8.713, 7.905, 23.38], [7.006, 0.137, 20.141], [3.461, 6.613, 23.755], [10.462, 1.363, 23.755], [5.209, 4.119, 21.989], [4.997, 2.974, 18.393], [6.962, 9.054, 23.809], [10.392, 5.56, 20.106], [10.43, 0.145, 20.057], [10.268, 2.685, 19.774], [0.731, 5.32, 16.874], [7.879, 5.208, 13.64], [8.628, 1.433, 12.31], [3.456, 9.462, 17.54], [5.432, 0.061, 18.104], [10.337, 10.113, 13.21], [9.477, 8.153, 14.348], [5.532, 6.762, 15.669], [3.614, 4.544, 13.813], [6.473, 8.319, 16.807], [0.237, 1.799, 14.729], [3.818, 1.563, 12.165], [8.992, 4.153, 14.778], [4.087, 8.131, 18.993], [7.686, 6.853, 14.592], [2.297, 10.459, 14.298], [8.67, 0.144, 18.031], [9.743, 9.643, 15.94], [3.515, 5.315, 16.397], [8.784, 1.441, 16.165], [3.236, 8.544, 13.491]]}, "structure_after_r2SCAN": {"cell_angstrom": [10.5, 10.5, 29.0], "elements": "O O O O O O O O O Si O O Si Si O Si Si Si O O O O O O O Si O O O O O Si O O O O O O O O O O Si Si Si O Si O O O Si O O O Si Si O O Si Si Si O Si O Si Si O O Si O Si Si O Hf O O Hf Hf Hf O O Hf Hf O O O O Hf O O O O Hf Hf Hf Hf Hf O O O O Hf Hf O O O Hf O Hf O O O Hf Hf O O Hf O O Hf O Hf O O O Hf Hf O O O O O O Hf O O O O O O O O O O Sc O Dy O O Dy Dy Dy O O Sc O O O O O O O Dy Dy", "tags": "01101110110101000101001000100111001000011100110111111101000100000100111121112212122111121122111111222112222212221121222222121221111122122212111111111111111111111111", "positions_angstrom": [[2.528, 2.356, 7.727], [1.503, 10.068, 9.438], [1.335, 1.509, 12.429], [9.384, 2.866, 5.454], [4.435, 2.384, 13.828], [-0.014, 3.826, 11.754], [6.099, 0.57, 11.975], [5.701, 1.542, 8.112], [4.466, 1.998, 10.385], [1.419, 7.252, 9.877], [9.777, 0.232, 5.724], [1.061, 5.877, 10.632], [1.121, 2.605, 8.501], [0.919, 0.624, 13.764], [4.651, 5.591, 5.184], [5.046, 5.304, 8.338], [5.757, 1.38, 6.499], [10.423, 9.605, 9.473], [10.267, 6.33, 7.539], [5.86, 4.401, 14.656], [6.161, 8.542, 7.842], [0.676, 4.146, 8.344], [5.319, 8.854, 13.14], [8.3, 8.687, 6.172], [2.06, 7.514, 8.325], [2.782, 2.344, 6.108], [3.25, 10.209, 11.589], [6.246, 7.569, 5.399], [6.214, 5.723, 7.307], [9.612, 10.425, 10.575], [-0.004, 8.046, 9.912], [10.094, 5.321, 11.195], [2.756, 3.814, 5.42], [6.211, 10.37, 6.025], [7.096, 2.254, 10.2], [10.495, 1.789, 7.659], [9.468, 9.701, 8.178], [2.093, 6.323, 6.015], [4.251, 1.66, 5.886], [4.059, 9.278, 9.168], [1.223, 2.254, 10.044], [6.175, 8.702, 10.557], [6.706, 8.83, 6.345], [8.045, 3.649, 6.04], [2.856, 9.519, 10.212], [6.644, 3.134, 12.65], [3.29, 5.213, 6.003], [7.948, 9.302, 12.421], [2.716, 3.472, 11.913], [4.893, 6.683, 9.25], [5.959, 2.837, 14.196], [5.535, 4.053, 9.19], [2.475, 8.018, 10.839], [9.224, 6.076, 12.307], [1.117, 7.121, 7.054], [7.102, 1.859, 11.752], [1.428, 1.684, 5.459], [7.371, 4.934, 5.212], [9.78, 4.975, 8.306], [1.271, 2.881, 11.536], [6.162, 5.963, 5.701], [6.855, 2.518, 6.064], [9.676, 9.382, 6.607], [8.59, 4.231, 7.48], [10.389, 1.69, 6.028], [5.345, 8.269, 9.21], [3.717, 4.89, 7.533], [0.492, 8.458, 6.362], [6.283, 9.407, 12.04], [9.227, 5.194, 9.806], [5.646, 2.456, 9.437], [9.104, 10.426, 12.074], [3.117, 8.858, 23.606], [3.341, 4.255, 17.991], [6.606, 2.531, 19.935], [1.401, 4.812, 14.285], [1.368, 2.457, 23.175], [1.368, 7.706, 23.173], [0.046, 3.723, 15.209], [6.62, 6.417, 23.542], [1.274, 0.117, 17.786], [3.117, 5.042, 22.075], [4.868, 7.705, 23.174], [8.856, 7.965, 18.393], [9.983, 2.749, 16.863], [5.252, 5.426, 17.773], [6.628, 5.204, 19.984], [10.121, 10.293, 22.074], [1.128, 7.936, 17.166], [3.39, 7.93, 15.67], [10.116, 3.608, 23.599], [4.867, 9.173, 21.786], [1.199, 1.28, 19.435], [5.006, 1.181, 19.443], [4.866, 6.597, 19.501], [-0.296, 9.261, 17.654], [6.579, 3.857, 18.415], [3.379, 5.14, 19.748], [10.119, 6.418, 23.542], [3.119, 1.168, 23.548], [1.368, 3.922, 21.784], [6.804, 9.138, 18.169], [1.741, 6.594, 15.77], [8.37, 9.176, 21.782], [1.37, 1.195, 21.594], [8.371, 6.447, 21.587], [8.368, 2.455, 23.168], [10.119, 8.86, 23.599], [8.296, 1.329, 19.462], [6.615, 3.606, 23.595], [4.865, 1.194, 21.588], [6.619, 1.166, 23.538], [8.319, 6.407, 19.496], [-0.231, 4.117, 18.352], [4.868, 6.444, 21.59], [6.584, 7.694, 19.529], [4.866, 2.456, 23.169], [8.367, 3.925, 21.78], [8.374, 1.197, 21.586], [10.117, 5.041, 22.073], [1.37, 6.444, 21.59], [6.618, 10.29, 22.073], [8.323, 4.939, 18.054], [3.118, 3.609, 23.601], [7.614, 2.317, 17.705], [6.617, 5.042, 22.073], [3.118, 10.291, 22.079], [1.74, 3.13, 18.508], [4.016, 6.446, 13.63], [0.93, 7.516, 14.223], [6.807, 1.739, 14.928], [3.103, 0.521, 19.81], [1.371, 9.17, 21.782], [8.369, 7.708, 23.17], [6.675, -0.029, 19.935], [3.118, 6.417, 23.545], [10.118, 1.167, 23.545], [4.866, 3.923, 21.779], [4.667, 2.809, 18.181], [6.618, 8.858, 23.598], [10.051, 5.389, 19.915], [10.114, -0.04, 19.835], [9.948, 2.514, 19.577], [0.511, 5.167, 16.735], [7.68, 5.174, 13.483], [8.55, 1.412, 12.316], [3.15, 9.342, 17.371], [5.114, -0.107, 17.916], [10.276, 10.039, 13.122], [9.312, 8.042, 14.162], [5.344, 6.609, 15.561], [3.432, 4.481, 13.821], [6.215, 8.208, 16.628], [0.102, 1.679, 14.66], [3.738, 1.57, 12.1], [8.812, 4.066, 14.536], [3.742, 7.954, 18.802], [7.511, 6.779, 14.464], [2.188, 10.352, 14.283], [8.38, -0.023, 17.849], [9.506, 9.502, 15.782], [3.257, 5.126, 16.142], [8.587, 1.259, 16.014], [3.151, 8.446, 13.43]]}, "notes_on_the_results": {"known_limit": "Where our DFT code holds a lanthanide's 4f shell in the core, it uses pslibrary's PAW files with an added f projector. That projector was set by agreement with VASP, so a repeat in VASP isn't wholly independent. "}, "run_times": ["melt and quench of 2 cells with the learned potential PET-MAD, 64 runs (164 atoms): 2,870 to 5,125 s each on 4 vCPUs (AMD EPYC).", "r²SCAN relaxation in our DFT code, 128 runs (164 atoms): 122 to 1,159 s each on 16 vCPUs (AMD EPYC, Intel Xeon).", "HSE06 single point in our DFT code, 4 runs (164 atoms): 461 to 818 s each on 16 vCPUs (AMD EPYC, Intel Xeon)."]}